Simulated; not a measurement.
{"formula": "SrMgNiH4", "space_group": "P2_13", "property": "phonon spectrum", "method": {"name": "harmonic phonons by finite displacements in r²SCAN", "program": "The DFT code for the forces and phonopy 4.13 for the interpolation, with our own scripts for the force constants and sums", "known_error": "In our tests of r²SCAN on insulators without moments, the highest optical frequency at Γ, without any longitudinal shift, was typically 1.3% from the measured one (91 crystals) and the entropy at 298 K 1.2% (62), with nine in ten within about 6 and 4%, but one soft polar mode was 30% too low."}, "notes": ["The force constants are from frozen waves at 4 distinct wavevectors, on a superlattice that is at least 13 Å across.", "The LO–TO splitting is from Born charges and ε∞ found by perturbation theory with r²SCAN.", "The sums over the modes are given whether or not the crystal survives to each temperature, and leave out anharmonicity and thermal expansion.", "An instability between the calculated wavevectors could be missed, as could a weak one to a uniform strain.", "The Debye temperature is that of a Debye spectrum with the same mean frequency, and can lie far from the usual one, which rests on the sound waves.", "The dispersion's lines are in the reciprocal axes of the conventional cell, and run from Γ up to the wave that doubles the primitive cell. A point with * is interpolated, which is least sure for the lowest branches, and can make a real mode imaginary. At ζ = 0 the longitudinal modes have their shift for that direction.", "The remaining notes are on the crystal's structure and ground state.", "The gap in r²SCAN is typically 20 to 30% too narrow, by our tests."], "structure": {"cell": {"a": 6.873}, "sites": [["Sr", "4a", 0.337, 0.337, 0.337], ["Mg", "4a", 0.652, 0.652, 0.652], ["Ni", "4a", 0.0612, 0.0612, 0.0612], ["H", "4a", 0.9279, 0.9279, 0.9279], ["H", "12b", 0.0398, 0.5816, 0.2337]], "relaxed_in": "r²SCAN", "starting_structure": "a measured one, of the deuterated compound, from the Crystallography Open Database"}, "values": {"has_imaginary_modes": false, "highest_frequency_cm-1": 1616, "optical_frequencies_at_gamma_cm-1": [61, 77, 77, 77, 109, 109, 116, 116, 116, 121, 133, 133, 133, 143, 143, 154, 154, 154, 185, 193, 193, 193, 226, 226, 226, 280, 280, 280, 286, 286, 308, 308, 308, 439, 439, 439, 475, 475, 475, 482, 482, 515, 515, 515, 541, 707, 707, 707, 766, 766, 766, 771, 771, 777, 788, 788, 788, 796, 796, 796, 806, 806, 806, 808, 808, 1500, 1503, 1503, 1503, 1552, 1552, 1558, 1558, 1558, 1565, 1565, 1565, 1602, 1602, 1602, 1616], "frequencies_at_zone_boundary_cm-1": {"X": [58, 58, 65, 65, 83, 83, 96, 96, 106, 106, 112, 112, 124, 124, 138, 138, 142, 142, 162, 162, 170, 170, 193, 193, 205, 205, 231, 231, 281, 281, 285, 285, 300, 300, 313, 313, 441, 441, 453, 453, 474, 474, 488, 488, 522, 522, 532, 532, 705, 705, 746, 746, 769, 769, 772, 772, 781, 781, 789, 789, 800, 800, 803, 803, 807, 807, 813, 813, 1501, 1501, 1514, 1514, 1552, 1552, 1554, 1554, 1559, 1559, 1573, 1573, 1601, 1601, 1611, 1611], "M": [64, 64, 71, 71, 88, 88, 91, 91, 106, 106, 107, 107, 132, 132, 137, 137, 150, 150, 152, 152, 177, 177, 188, 188, 208, 208, 228, 228, 278, 278, 284, 284, 304, 304, 311, 311, 443, 443, 461, 461, 469, 469, 481, 481, 525, 525, 530, 530, 713, 713, 744, 744, 770, 770, 771, 771, 784, 784, 788, 788, 790, 790, 804, 804, 813, 813, 814, 814, 1501, 1501, 1512, 1512, 1548, 1548, 1554, 1554, 1558, 1558, 1575, 1575, 1604, 1604, 1609, 1609], "R": [70, 70, 70, 70, 95, 95, 95, 95, 108, 108, 108, 108, 133, 133, 133, 133, 147, 147, 147, 147, 180, 180, 180, 180, 221, 221, 221, 221, 279, 279, 279, 279, 308, 308, 308, 308, 460, 460, 460, 460, 465, 465, 465, 465, 527, 527, 527, 527, 732, 732, 732, 732, 767, 767, 767, 767, 789, 789, 789, 789, 793, 793, 793, 793, 816, 816, 816, 816, 1502, 1502, 1502, 1502, 1548, 1548, 1548, 1548, 1570, 1570, 1570, 1570, 1607, 1607, 1607, 1607]}, "dispersion_cm-1": {"(ζ, 0, 0)": {"ζ = 0": [0, 0, 0, 61, 77, 77, 88, 109, 109, 116, 116, 118, 121, 133, 133, 143, 143, 151, 154, 154, 158, 185, 193, 193, 193, 226, 226, 230, 280, 280, 286, 286, 300, 309, 309, 314, 439, 439, 440, 475, 475, 475, 482, 482, 515, 515, 531, 541, 707, 707, 707, 766, 766, 771, 771, 777, 781, 788, 788, 788, 796, 796, 798, 806, 806, 808, 808, 825, 1500, 1503, 1503, 1519, 1552, 1552, 1558, 1558, 1558, 1565, 1565, 1572, 1602, 1602, 1603, 1616], "ζ = 1/4*": [36, 37, 57, 63, 75, 82, 84, 103, 107, 110, 116, 117, 119, 132, 136, 138, 143, 148, 157, 161, 163, 182, 186, 197, 197, 217, 230, 231, 279, 282, 284, 286, 300, 304, 311, 313, 440, 441, 443, 465, 470, 480, 483, 487, 517, 520, 528, 539, 703, 706, 722, 767, 767, 769, 771, 772, 781, 784, 788, 790, 796, 799, 800, 805, 807, 808, 809, 821, 1500, 1501, 1508, 1518, 1552, 1553, 1555, 1557, 1558, 1561, 1570, 1573, 1601, 1602, 1606, 1614], "ζ = 1/2": [58, 58, 65, 65, 83, 83, 96, 96, 106, 106, 112, 112, 124, 124, 138, 138, 142, 142, 162, 162, 170, 170, 193, 193, 205, 205, 231, 231, 281, 281, 285, 285, 300, 300, 313, 313, 441, 441, 453, 453, 474, 474, 488, 488, 522, 522, 532, 532, 705, 705, 746, 746, 769, 769, 772, 772, 781, 781, 789, 789, 800, 800, 803, 803, 807, 807, 813, 813, 1501, 1501, 1514, 1514, 1552, 1552, 1554, 1554, 1559, 1559, 1573, 1573, 1601, 1601, 1611, 1611]}, "(ζ, ζ, 0)": {"ζ = 0": [0, 0, 0, 61, 77, 77, 88, 109, 109, 116, 116, 118, 121, 133, 133, 143, 143, 151, 154, 154, 158, 185, 193, 193, 193, 226, 226, 230, 280, 280, 286, 286, 300, 309, 309, 314, 439, 439, 440, 475, 475, 475, 482, 482, 515, 515, 531, 541, 707, 707, 707, 766, 766, 771, 771, 777, 781, 788, 788, 788, 796, 796, 798, 806, 806, 808, 808, 825, 1500, 1503, 1503, 1519, 1552, 1552, 1558, 1558, 1558, 1565, 1565, 1572, 1602, 1602, 1603, 1616], "ζ = 1/4*": [45, 49, 62, 72, 77, 82, 91, 101, 105, 110, 112, 112, 118, 130, 134, 140, 144, 150, 155, 162, 165, 181, 187, 196, 199, 214, 229, 231, 278, 282, 283, 285, 301, 304, 312, 312, 440, 443, 447, 464, 468, 480, 480, 487, 520, 521, 528, 537, 704, 710, 728, 761, 767, 769, 772, 772, 782, 784, 788, 790, 793, 797, 801, 804, 807, 809, 812, 821, 1500, 1501, 1509, 1517, 1551, 1551, 1555, 1557, 1557, 1559, 1572, 1574, 1601, 1603, 1606, 1613], "ζ = 1/2": [64, 64, 71, 71, 88, 88, 91, 91, 106, 106, 107, 107, 132, 132, 137, 137, 150, 150, 152, 152, 177, 177, 188, 188, 208, 208, 228, 228, 278, 278, 284, 284, 304, 304, 311, 311, 443, 443, 461, 461, 469, 469, 481, 481, 525, 525, 530, 530, 713, 713, 744, 744, 770, 770, 771, 771, 784, 784, 788, 788, 790, 790, 804, 804, 813, 813, 814, 814, 1501, 1501, 1512, 1512, 1548, 1548, 1554, 1554, 1558, 1558, 1575, 1575, 1604, 1604, 1609, 1609]}, "(ζ, ζ, ζ)": {"ζ = 0": [0, 0, 0, 61, 77, 77, 88, 109, 109, 116, 116, 118, 121, 133, 133, 143, 143, 151, 154, 154, 158, 185, 193, 193, 193, 226, 226, 230, 280, 280, 286, 286, 300, 309, 309, 314, 439, 439, 440, 475, 475, 475, 482, 482, 515, 515, 531, 541, 707, 707, 707, 766, 766, 771, 771, 777, 781, 788, 788, 788, 796, 796, 798, 806, 806, 808, 808, 825, 1500, 1503, 1503, 1519, 1552, 1552, 1558, 1558, 1558, 1565, 1565, 1572, 1602, 1602, 1603, 1616], "ζ = 1/4*": [53, 55, 64, 75, 79, 83, 99, 102, 103, 106, 110, 113, 122, 129, 131, 139, 142, 151, 153, 162, 166, 180, 188, 194, 202, 214, 229, 229, 277, 282, 282, 284, 302, 305, 311, 311, 443, 447, 448, 461, 471, 473, 481, 484, 521, 523, 528, 536, 707, 714, 730, 757, 768, 769, 771, 772, 783, 784, 787, 790, 794, 796, 798, 801, 809, 811, 813, 820, 1501, 1501, 1509, 1515, 1549, 1551, 1552, 1554, 1559, 1561, 1573, 1574, 1602, 1604, 1606, 1612], "ζ = 1/2": [70, 70, 70, 70, 95, 95, 95, 95, 108, 108, 108, 108, 133, 133, 133, 133, 147, 147, 147, 147, 180, 180, 180, 180, 221, 221, 221, 221, 279, 279, 279, 279, 308, 308, 308, 308, 460, 460, 460, 460, 465, 465, 465, 465, 527, 527, 527, 527, 732, 732, 732, 732, 767, 767, 767, 767, 789, 789, 789, 789, 793, 793, 793, 793, 816, 816, 816, 816, 1502, 1502, 1502, 1502, 1548, 1548, 1548, 1548, 1570, 1570, 1570, 1570, 1607, 1607, 1607, 1607]}}, "density_of_states": {"bin_width_cm-1": 100, "percent_of_modes": [9, 20, 9, 5, 10, 5, 0, 17, 7, 0, 0, 0, 0, 0, 0, 14, 5]}, "mean_frequency_cm-1": 624, "mean_frequency_by_element_cm-1": {"Sr": 104, "Mg": 252, "Ni": 185, "H": 957}, "debye_temperature_of_the_mean_frequency_K": 1198, "widest_gap_cm-1": 675, "branch_groups": [{"branches": 28, "range_cm-1": [0, 231], "kinetic_energy_percent": {"Sr": 42, "Ni": 38, "Mg": 18}}, {"branches": 4, "range_cm-1": [277, 286], "kinetic_energy_percent": {"Mg": 80, "Ni": 18}}, {"branches": 4, "range_cm-1": [300, 314], "kinetic_energy_percent": {"Mg": 87, "Ni": 10}}, {"branches": 8, "range_cm-1": [439, 488], "kinetic_energy_percent": {"H": 99}}, {"branches": 4, "range_cm-1": [515, 541], "kinetic_energy_percent": {"H": 98}}, {"branches": 20, "range_cm-1": [703, 825], "kinetic_energy_percent": {"H": 99}}, {"branches": 4, "range_cm-1": [1500, 1519], "kinetic_energy_percent": {"H": 99}}, {"branches": 8, "range_cm-1": [1547, 1575], "kinetic_energy_percent": {"H": 99}}, {"branches": 4, "range_cm-1": [1601, 1616], "kinetic_energy_percent": {"H": 100}}], "zero_point_energy_meV_per_atom": 116.1, "vibrational_free_energy_meV_per_atom": {"50 K": 116, "100 K": 114, "200 K": 106, "298 K": 92, "600 K": 20, "1000 K": -122}, "vibrational_entropy_J_per_K_mol_atoms": {"50 K": 1.5, "100 K": 5.0, "200 K": 11.3, "298 K": 16.4, "600 K": 28.5, "1000 K": 39.4}, "isochoric_heat_capacity_J_per_K_mol_atoms": {"50 K": 3.2, "100 K": 6.9, "200 K": 11.4, "298 K": 14.5, "600 K": 19.8, "1000 K": 22.6}, "isochoric_specific_heat_at_298_K_J_per_g_K": 0.582, "mean_on_site_force_constant_N_per_m": {"Sr": 70, "Mg": 101, "Ni": 219, "H": 66}, "rms_displacement_along_one_axis_at_298_K_Å": {"Sr": 0.109, "Mg": 0.095, "Ni": 0.088, "H": 0.17}, "rms_displacement_along_one_axis_at_0_K_Å": {"Sr": 0.046, "Mg": 0.057, "Ni": 0.045, "H": 0.149}}, "ground_state": {"method": "r²SCAN", "program": "dft", "energy_above_hull_meV_per_atom": 0, "magnetic_order": "none"}, "notes_on_the_results": {"notes": ["The optical frequencies at Γ are without the shift of the longitudinal modes, which takes none above the highest.", "The zone's boundary is listed only where a wave doubles the cell. The softest mode there has 87% of its kinetic energy on Sr, and moves the atoms mostly across the wavevector. Sr moves furthest."]}, "run_times": {"this_property": ["r²SCAN single point (28 atoms, 128 k-points): 32 s on 4 vCPUs (AMD EPYC).", "r²SCAN single point, 63 runs: from 19 s (28 atoms, 128 k-points) to 91 s (56 atoms, 64 k-points) on 16 vCPUs, summing to 51 min.", "r²SCAN DFPT permittivity and Born charges with their ground state (28 atoms, 54 k-points, further k-points of its own for the field's response): 13 s on 16 vCPUs (AMD EPYC).", "phonopy, phonon spectrum and thermal properties from given force constants (28 atoms): 3 s on 4 vCPUs (AMD EPYC).", "phonopy, phonon density of states from given force constants (28 atoms): 2 s on 4 vCPUs (AMD EPYC).", "phonopy, phonon dispersion from given force constants (28 atoms): 2 s on 4 vCPUs (AMD EPYC).", "Together these used 14 vCPU-hours."]}}